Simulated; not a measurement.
{"formula": "TaMnFeAl", "space_group": "F-43m", "property": "plasma frequency and Fermi velocity", "method": {"name": "r²SCAN", "program": "The DFT code and BoltzTraP2 26.3.1", "known_error": "In our tests on 28 metals, its plasma frequencies missed the measured ones by 13% in the median and were mostly too high, most of all in the magnets Fe and FeSn, at 1.7 and 2.6 times the measured."}, "notes": ["BoltzTraP2 interpolated the bands from 120 irreducible k-points. The sums over the Fermi surface are at 300 K, without spin–orbit coupling. The plasma frequency is Drude's, unscreened. All electrons are taken to have one mean free path λ, which isn't calculated. Correlations that make electrons heavier are left out.", "These are the figures of the magnetic order that is given, and can change much with that order.", "The remaining notes are on the crystal's structure and ground state.", "r²SCAN puts the magnetic metals Cr, Fe and Co too low in energy beside many of their compounds, so one that has been made can seem unstable, most of all where that element is among its competing phases.", "r²SCAN can give a metal moments that are too large, or that the real one lacks, and can choose the wrong order."], "structure": {"cell": {"a": 6.119}, "sites": [["Ta", "4a", 0, 0, 0], ["Mn", "4c", 0.25, 0.25, 0.25], ["Fe", "4d", 0.75, 0.75, 0.75], ["Al", "4b", 0.5, 0.5, 0.5]], "relaxed_in": "r²SCAN", "starting_structure": "a calculated one from the Open Quantum Materials Database"}, "values": {"plasma_frequency_eV": 3.29, "rms_fermi_velocity_1e5_m_per_s": 4.0, "resistivity_times_mean_free_path_1e-16_ohm_m2": 19.7, "spin_polarisation_of_current_percent": 71}, "ground_state": {"method": "r²SCAN", "program": "dft", "energy_above_hull_meV_per_atom": 74, "magnetic_order": "ferrimagnetic"}, "notes_on_the_results": {"notes": ["The mean plasma frequency is 3.03 eV for the majority spin and 1.26 eV for the minority spin, which add in squares. In these sums the two spins have 0.21 and 0.16 states per eV and atom, with root-mean-square velocities of 4.85 and 2.36 × 10⁵ m/s. With one relaxation time, the current's spin polarisation is 71%, in favour of the majority spin."]}, "run_times": {"this_property": ["r²SCAN single point with band energies, 2 runs (4 atoms, 16×16×16 k-mesh, spin-polarised): 23 s (bands at 56 k-points) and 24 s (bands at 120 k-points) on 4 vCPUs (AMD EPYC).", "r²SCAN single point with band energies (4 atoms, 16×16×16 k-mesh, bands at 320 k-points, spin-polarised): 13 s on 16 vCPUs (AMD EPYC).", "BoltzTraP2, band interpolation and Boltzmann transport, 2 runs (4 atoms, 8 bands): 9 s (120 irreducible k-points) and 11 s (56 irreducible k-points) on 4 vCPUs (AMD EPYC).", "Together these used 7.9 vCPU-minutes."]}}